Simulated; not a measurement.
{"formula": "Y2Co5Ga4", "space_group": "Fmmm", "property": "orbital make-up of the electronic states", "method": {"name": "r²SCAN, with Löwdin's projections of the states", "program": "our DFT code", "known_error": "In our tests on 61 crystals, our DFT code and VASP agreed within 0.05 eV on a centre and 1 point on a share nine times in ten, but another choice of orbitals often changes a share by 10 to 60% of itself, and typically moves a centre by 0.1 eV, or by 0.3 for an early metal's d and 0.7 for a metal's p."}, "notes": ["Our DFT code projects the states on free atoms' orbitals, made orthogonal by Löwdin's method, and our own script averages over energy, so counts and shares are approximate.", "A shell's centre is the mean energy of the middle 80% of its filled states, over all its element's atoms, and its marks are the means around their 10% and 90% points. Its count includes its share of the bonds, so a formally empty shell has one too.", "Energies are from the Fermi level, and states are counted down to −12 eV, or −17 for Y 4d, Ga 4s and Ga 4p. A shell may have gaps between its marks, so its centre is a mean and needn't be a level. Weight in a distant band can pull a mark far out, and the centre too.", "Densities of states are of both spins, and are converged to about 5%, except beside narrow peaks and in dips. Those at the Fermi level are averaged over about 0.1 eV, so beside a steep edge they take in its tail.", "The rest of the states lies in shells that aren't named, such as most elements' outer s, or in no orbital, as between the atoms. Most metals' empty p shells aren't projected on, so their neighbours' counts and shares take in part of that weight.", "The d shell of Y is wide enough to take in part of the neighbours' states, so its weight in the filled states and at the Fermi level can be too high.", "The remaining notes are on the crystal's structure and ground state.", "r²SCAN puts the magnetic metals Cr, Fe and Co too low in energy beside many of their compounds, so one that has been made can seem unstable, most of all where that element is among its competing phases.", "r²SCAN can give a metal moments that are too large, or that the real one lacks, and can choose the wrong order."], "caution": "The crystal's structure or ground state is in some doubt; see the notes after the results.", "values": {"filled_shells": {"Y 4d": {"electrons_per_atom": 2.0, "centre_eV": -2.51, "lower_mark_eV": -6.8, "upper_mark_eV": -0.5}, "Co 3d": {"electrons_per_atom": 7.8, "centre_eV": -2.09, "lower_mark_eV": -3.6, "upper_mark_eV": -0.8}, "Ga 4s": {"electrons_per_atom": 1.2, "centre_eV": -7.01, "lower_mark_eV": -9.2, "upper_mark_eV": -2.9}, "Ga 4p": {"electrons_per_atom": 2.5, "centre_eV": -3.13, "lower_mark_eV": -6.5, "upper_mark_eV": -0.8}}, "states_at_the_fermi_level_per_eV_per_atom": 0.43, "mean_states_per_eV_per_atom_in_ranges_from_the_fermi_level": {"−1.5 to 0 eV": 0.97, "−0.3 to 0 eV": 0.38, "0 to 0.3 eV": 0.51, "0 to 1.5 eV": 0.69}, "shares_at_the_fermi_level_percent": {"Co 3d": 48, "Ga 4p": 22, "Y 4d": 20, "Ga 4s": 2, "the rest": 8}, "states_at_the_fermi_level_per_eV_per_atom_of_its_element": {"Y 4d": 0.48, "Co 3d": 0.45, "Ga 4s": 0.027, "Ga 4p": 0.25}}, "structure": {"cell": {"a": 5.356, "b": 9.171, "c": 14.269}, "sites": [["Y", "8i", 0, 0, 0.3691], ["Co", "4a", 0, 0, 0], ["Co", "8e", 0.25, 0.25, 0], ["Co", "8f", 0.25, 0.25, 0.25], ["Ga", "16m", 0, 0.1526, 0.1316]], "relaxed_in": "r²SCAN", "starting_structure": "a calculated one from the Alexandria database"}, "ground_state": {"method": "r²SCAN", "program": "our DFT code", "energy_above_hull_meV_per_atom": 145, "magnetic_order": "ferromagnetic", "kind_of_order_is_decided_in_this_method": false}, "notes_on_the_results": {"notes": ["Within 1.5 eV of the Fermi level the density of states, per eV and atom and averaged over about 0.1 eV, is highest (1.55) at −1.45 eV. Within 1.5 eV of the Fermi level it is lowest (0.37) at −0.15 eV.", "The remaining notes are on the crystal's structure and ground state.", "The magnetic order is undecided, since the lowest states are too close to rank with confidence."]}, "run_times": {"this_property": ["Our DFT code, r²SCAN single point with density of states (11 atoms, 8×8×8 k-mesh, 15×15×15 k-mesh for the density of states, spin-polarised): 98 s on 16 vCPUs (AMD EPYC)."]}}